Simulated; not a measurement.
{"formula": "CdCr2S4", "space_group": "Fd-3m", "property": "sound speeds, the Debye temperature, and rough estimates of the thermal conductivity", "method": {"name": "Christoffel's equation for sound, starting from the crystal as relaxed in r²SCAN", "program": "dft", "run_in": "r²SCAN", "by_quantity": ["Debye temperature, longitudinal speed of sound, transverse speed of sound: r²SCAN, from the elastic constants"], "in_general": "The elastic constants, from strained cells in the ground state's own method, give the speeds and the Debye temperature. Cahill's model gives the conductivity of a glass, and Slack's formula a rough one for the crystal, with no scattering calculated and the anharmonicity guessed from Poisson's ratio. In our test on 51 measured crystals, with r²SCAN's elastic constants, Slack's was typically off by a factor of 2.6, either way. The ground state's own program gives the stresses. Our own scripts fit the elastic constants to them, and apply the published formulas."}, "structure": {"origin_choice": 2, "cell": {"a": 10.284}, "sites": [["Cd", "8a", 0.125, 0.125, 0.125], ["Cr", "16d", 0.5, 0.5, 0.5], ["S", "32e", 0.2652, 0.2652, 0.2652]], "relaxed_in": "r²SCAN", "starting_structure": "a measured one from the Crystallography Open Database"}, "values": {"longitudinal_sound_speed_of_a_polycrystal_in_km/s": 5.67, "shear_sound_speed_of_a_polycrystal_in_km/s": 2.86, "Debye_mean_of_the_sound_speeds_in_km/s": 3.18, "highest_sound_speed_in_any_direction_in_km/s": 5.98, "lowest_sound_speed_in_any_direction_in_km/s": 2.3, "acoustic_impedance_of_a_polycrystal_in_MRayl": 23.9, "Debye_temperature_from_the_elastic_constants_in_K": 352, "least_lattice_thermal_conductivity_at_300_K_by_Cahill's_model_in_W/(m_K)": 0.79, "lattice_thermal_conductivity_at_300_K_by_Slack's_formula_in_W/(m_K)": 2.6}, "notes_on_the_results": {"notes": ["Sound, from the elastic constants by the DFT code's r²SCAN: in a polycrystal 5.67 km/s lengthwise and 2.86 in shear, from a bulk modulus of 89.3 GPa, a shear modulus of 34.4 GPa and a density of 4.21 g/cm³. Its acoustic impedance is 23.9 MRayl.", "The three waves' speeds in km/s are 5.32, 3.30 and 3.30 along a. Over all directions they range from 2.30 to 5.98.", "Debye temperature: 352 K, from a mean speed of 3.18 km/s, which is over the single crystal's directions and weights the slowest waves most.", "Cahill's model gives 0.79 W/(m K) at 300 K for the conductivity that its lattice would have as a glass, which is roughly the least that it could have.", "Slack's formula gives 2.6 W/(m K) at 300 K, for 14 atoms in the primitive cell and a Grüneisen parameter of 1.97, which is only guessed from Poisson's ratio, 0.33. No scattering of phonons was calculated."]}, "run_times": {"this_calculation": ["r²SCAN relaxation in a fixed cell for the elastic constants, 3 runs (14 atoms, 4×4×4 k-mesh, spin-polarised): from 18 s (1 step) to 25 s (4 steps) on 16 vCPUs, summing to 68 s."]}}